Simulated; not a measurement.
{"stack_from_the_bottom_up": "Al-terminated CuAl2(110) | about 10 Å of melt-quenched TiN | Al-terminated CuAl2(110)", "subject": "The electrical resistance and the adhesion of a thin melt-quenched film between two conductors, as at the floor of a via in a chip's wiring.", "series": ["Conductors on both sides of about 10 Å of melt-quenched TiN (what changes is the conductor)", "Films of melt-quenched TiN between two crystals of Al-terminated CuAl2(110) (what changes is the film's thickness)", "Liners between two crystals of Al-terminated CuAl2(110) (what changes is the liner, which is one sheet, a film of about 1 nm, or a few such films)"], "method": {"structure": "Plane-wave PAW r²SCAN in our DFT code, at 0 K, with a smooth cutoff centred on 510 eV and no spin–orbit coupling. The slab has 202 atoms and 81 Å², with vacuum beyond it and a dipole correction. Its crystals share one plane lattice, at which each bulk was relaxed along the normal. Each lead's outer planes keep that bulk's spacing, and the upper ones move as one block. The rest was relaxed with 12 k-points in the plane and 0.2 eV of Gaussian smearing, without spin.", "search": "The film's atoms were placed at random and heated to 4750 K between frozen leads, at a chosen density, on the learned potential PET-MAD-XS. It was cooled at once or within up to 7 ps (with every mass set to 40 u), and then briefly warmed to 700 K with the leads and its thickness free. Of 45 such quenches, PET-MAD picked the lowest that kept both leads whole and were nowhere much ordered, or else the least ordered. r²SCAN relaxed 3, which can order one further, and its lowest is given. So they're small samples of a very fast quench, chosen against order, and neither the film's lowest form nor a deposited film.", "resistance": "Landauer transmission at zero bias between two semi-infinite perfect crystals, from plane-wave PAW DFT in our DFT code, in r²SCAN, PBEsol and LAK (the meta-GGA of Lebeda, Aschebrock and Kümmel), all on one structure. The junction's potential comes from a slab of 322 atoms, with about 15 Å or more of each crystal, k-points that span 38 Å or more, a Gaussian smearing of 0.1 eV and no search for lower electronic states. Each crystal's potential comes from a bulk run of its own. The plane waves fade out smoothly around 510 eV in r²SCAN, 480 eV in PBEsol and 570 eV in LAK. The conductance per area, G, is averaged over the electrons' energies at 300 K, with the atoms at rest, and is summed over 74 inequivalent k-points in r²SCAN, on a fixed mesh of 12×12. With G₁ and G₂ the perfect crystals' ballistic conductances, the specific resistance is 1/G − (1/G₁ + 1/G₂)/2, a formula that takes the arriving electrons' directions to be randomised. 1 fΩ m² is 10⁻¹⁵ Ω m².", "adhesion": "The stack is parted at the weakest rigid cut that was found, which may run through the film, along one of its faces or just inside a lead. The rigid work of separation leaves each half's atoms as they were. The potentials ranked 78 partings, and r²SCAN their best 3. The relaxed work is the same cut's, and is lowered by any energy that the quenched film frees by rearranging, so that cut or another may relax to much less. The whole film is also parted rigidly from each lead, which strips off any of its light atoms that have bonded to that lead, and can leave one with no neighbour. Each half keeps the stack's plane lattice, and for the relaxed work was shaken and relaxed by r²SCAN, with no search for reconstructions. The energies are single points with 22 k-points and 0.15 eV of smearing, extrapolated to none, each with a search for lower electronic states, which tries other magnetic orders in r²SCAN only. PBEsol and RPBE use r²SCAN's structures, scaled evenly to their own mean volume of the two leads."}, "checks_and_errors": {"resistance": "This method missed its lab check. On sharp joins of 27 pairs of elemental metals, the main method differed from the resistances measured in cold, mostly sputtered multilayers by a factor of 1.8 on average, with 16 too high, and several off by over threefold. A magnet counted by a quarter of the sum of its two spins' resistances. Without the 4 pairs that mix most in those samples the mean factor was 1.6. Where two pairs' measurements differ by over 75%, it ordered them rightly 83% of the time. Through a layer of h-BN it was many orders of magnitude under the one measurement, whose transferred sheet may not have been in clean contact. We found no usable measurement for a conducting liner, a residue or a compound's join. As a second code, SIESTA with TBtrans repeated 88 of our smaller junctions in PBEsol, on the same structures and by the same formula. Of those, 53 had a liner or residue, and 81 were drawn at random. It gave no result on 2 more. It hadn't finished 2 more. Our DFT code's whole resistance differed from SIESTA's by a median 1.9%, and by at most 17%.", "adhesion": "Works of adhesion missed our lab check, on 12 similar pairs, nearly all with Cu. Clean cells at 0 K differed from the measurements, most of which were made hot, by 99% of their size on average (10 too high).", "our_tests_of_these_stacks": "In 12 stacks without a quenched film, longer leads with refined k-points moved the resistance by under 4%, but by 9% through graphene, and in eight denser k-points moved the work by under 1%. The other samples show how much the arrangement matters. No wider repeat or slower quench was tried.", "limits": "Each sample is one small periodic patch, whose atoms are at rest. Semilocal functionals can make an oxide or a nitride conduct too well."}, "layers_in_r²SCAN": {"lower CuAl2": {"crystal": "θ phase", "surface_cells": 4, "principal_strains_in_the_plane_percent": [0.0, 0.0], "strain_along_the_normal_percent": 0.0}, "TiN": {"atoms": {"Ti": 37, "N": 37}, "atoms_per_nm2": 90.8, "range_of_their_heights_A": 9.31}, "upper CuAl2": {"crystal": "θ phase", "surface_cells": 4, "principal_strains_in_the_plane_percent": [0.0, 0.0], "strain_along_the_normal_percent": 0.0, "least_angle_between_its_closest_rows_and_those_of_the_crystal_below_deg": 0}}, "resistance": {"by_method": {"r²SCAN": {"specific_resistance_fOhm_m2": 5.02, "conductance_per_fOhm_m2": 0.1626, "perfect_crystal's_ballistic_conductance_per_fOhm_m2": 0.889, "percent_of_channels_reflected": 81.7, "change_in_the_resistance_on_every_other_k_point_percent": 2.1}, "PBEsol": {"specific_resistance_fOhm_m2": 4.69, "conductance_per_fOhm_m2": 0.173, "perfect_crystal's_ballistic_conductance_per_fOhm_m2": 0.913, "percent_of_channels_reflected": 81.0, "change_in_the_resistance_on_every_other_k_point_percent": 2.3}, "LAK": {"specific_resistance_fOhm_m2": 5.26, "conductance_per_fOhm_m2": 0.1563, "perfect_crystal's_ballistic_conductance_per_fOhm_m2": 0.875, "percent_of_channels_reflected": 82.1, "change_in_the_resistance_on_every_other_k_point_percent": 2.3}}, "range_across_methods_as_percent_of_their_mean": 11.4, "what_it_adds_to_a_via_of_10_by_10_nm_in_r²SCAN_ohm": 50.2}, "adhesion": {"the weakest cut": {"rigid_work_of_separation_J_m2": {"r²SCAN": 2.18, "PBEsol": 2.29, "RPBE": 1.71}, "relaxed_work_of_separation_J_m2": {"r²SCAN": 1.72, "PBEsol": 1.84, "RPBE": 1.24}, "where": "The cut parts the whole film cleanly from the lower lead.", "work_functions_of_the_relaxed_faces_in_r²SCAN_eV": {"lower half": 4.37, "upper half": 3.27}}, "lower CuAl2 | TiN": {"rigid_work_of_parting_the_whole_film_from_that_lead_J_m2": {"r²SCAN": 2.18, "PBEsol": 2.29, "RPBE": 1.71}}, "TiN | upper CuAl2": {"rigid_work_of_parting_the_whole_film_from_that_lead_J_m2": {"r²SCAN": 2.49, "PBEsol": 2.7, "RPBE": 1.99}}}, "other_samples": [{"r²SCAN_energy_over_the_given_form_J_m2": 0.06, "r²SCAN_specific_resistance_fOhm_m2": 6.17, "r²SCAN_rigid_work_of_separation_J_m2": 2.48, "r²SCAN_relaxed_work_of_separation_J_m2": 2.31, "notes": ["The film is disordered, apart from any layering.", "The cut leaves the film whole, and tears 8 Al + 8 Cu from the upper lead.", "As the halves relaxed, none of the film's 74 atoms moved by over 0.5 Å, and the furthest went 0.2 Å."]}, {"r²SCAN_energy_over_the_given_form_J_m2": 0.224, "r²SCAN_specific_resistance_fOhm_m2": 5.09, "spin": "Unlike the given form's, its transmission has moments of up to 0.5 μB.", "doubts": ["Some of these results are doubtful; see the notes after them."], "r²SCAN_rigid_work_of_separation_J_m2": 2.35, "r²SCAN_relaxed_work_of_separation_J_m2": 1.44, "notes": ["The film is disordered, apart from any layering.", "The cut parts the whole film cleanly from the lower lead.", "As the halves relaxed, 5 of the film's 74 atoms moved by over 0.5 Å, and the furthest went 1.2 Å."], "notes_on_the_results": {"doubts": ["In r²SCAN: a crystal's potential in the slab strays from its bulk's by over 0.15 eV somewhere, so the slab may be too short."]}}], "with_copper_for_comparison": {"Cu(111) | about 10 Å of melt-quenched TiN | Cu(111)": {"specific_resistance_fOhm_m2": {"r²SCAN": 4.5, "PBEsol": 4.15, "LAK": 4.62}, "rigid_work_of_separation_J_m2": {"r²SCAN": 2.14, "PBEsol": 2.34, "RPBE": 1.53}, "notes": ["The cut parts the whole film cleanly from the lower lead."]}}, "bonds_and_charges_in_r²SCAN": {"TiN": {"its_atoms": {"N": {"atoms": 37}, "Ti": {"atoms": 37}}, "their_neighbours": {"N-N": {"shortest_A": 2.52}, "N-Al": {"shortest_A": 1.91, "within_2.3_A": {"for_each_atom": 0.2, "mean_A": 1.97}}, "N-Ti": {"shortest_A": 1.85, "within_2.59_A": {"for_each_atom": 4.5, "mean_A": 2.08}}, "N-Cu": {"shortest_A": 2.01, "within_2.44_A": {"for_each_atom": 0.0, "mean_A": 2.01}}, "Ti-N": {"shortest_A": 1.85, "within_2.59_A": {"for_each_atom": 4.5, "mean_A": 2.08}}, "Ti-Al": {"shortest_A": 2.67, "within_3.19_A": {"for_each_atom": 0.6, "mean_A": 2.93}}, "Ti-Ti": {"shortest_A": 2.58, "within_3.48_A": {"for_each_atom": 7.4, "mean_A": 3.02}}, "Ti-Cu": {"shortest_A": 2.6, "within_3.32_A": {"for_each_atom": 0.6, "mean_A": 2.92}}}, "the_leads'_atoms_that_it_touches_beyond_that_range": {"Al": {"atoms": 10}, "Cu": {"atoms": 15}}}, "the leads' deeper relaxed planes": {"lower CuAl2": {"Al": {"atoms": 15}, "Cu": {"atoms": 8}}, "upper CuAl2": {"Al": {"atoms": 15}, "Cu": {"atoms": 8}}}}, "notes": ["The film is disordered, apart from any layering: in its most ordered slice of 16 heavy atoms, the strongest Bragg peak off the normal has 0.79 of a lattice's amplitude, against 0.71 for random places.", "Of its 37 N atoms, the lower lead bonds to 4 and the upper to 5.", "As the halves relaxed, 1 of the film's 74 atoms moved by over 0.5 Å, and the furthest went 0.6 Å.", "In PBEsol: a crystal's potential in the slab strays from its bulk's by over 0.15 eV somewhere, so the slab may be too short.", "r²SCAN found moments of up to 0.6 μB in the upper half and 0.7 μB in the rigid upper half, counting the slab's far faces.", "PBEsol found moments of up to 0.4 μB in the upper half and 0.5 μB in the rigid upper half, counting the slab's far faces.", "RPBE found moments of up to 0.4 μB in the upper half and 0.5 μB in the rigid upper half, counting the slab's far faces."], "structure": {"about": "The relaxed slab. Its first 28 atoms and its next 28 are perfect crystal, which the lower and the upper lead continue.", "cell_A": [[9.5987, 0.0, 0.0], [-4.7994, 8.4873, 0.0], [0.0, 0.0, 45.0]], "atoms_A": [["Al", 2.4, 7.136, 10.744], ["Al", 4.799, 2.892, 10.744], ["Al", -2.4, 7.136, 10.744], ["Al", 0.0, 2.892, 10.744], ["Al", 0.0, 5.784, 9.392], ["Al", 2.4, 1.541, 9.392], ["Al", 4.799, 5.784, 9.392], ["Al", 7.199, 1.541, 9.392], ["Al", 4.799, 0.0, 9.392], ["Al", 2.4, 4.244, 9.392], ["Al", 0.0, 0.0, 9.392], ["Al", -2.4, 4.244, 9.392], ["Al", -2.4, 7.136, 8.041], ["Al", 0.0, 2.892, 8.041], ["Al", 2.4, 7.136, 8.041], ["Al", 4.799, 2.892, 8.041], ["Cu", -1.2, 5.014, 7.27], ["Cu", 1.2, 0.77, 7.27], ["Cu", 3.6, 5.014, 7.27], ["Cu", 5.999, 0.77, 7.27], ["Cu", 1.2, 5.014, 7.27], ["Cu", 3.6, 0.77, 7.27], ["Cu", 5.999, 5.014, 7.27], ["Cu", 8.399, 0.77, 7.27], ["Al", 0.0, 7.136, 6.5], ["Al", 2.4, 2.892, 6.5], ["Al", 4.799, 7.136, 6.5], ["Al", 7.199, 2.892, 6.5], ["Al", -1.656, 5.24, 34.143], ["Al", 0.743, 0.996, 34.143], ["Al", 3.143, 5.24, 34.143], ["Al", 5.543, 0.996, 34.143], ["Al", 0.743, 6.591, 35.495], ["Al", 3.143, 2.348, 35.495], ["Al", 5.543, 6.591, 35.495], ["Al", 7.942, 2.348, 35.495], ["Al", 0.743, 3.888, 35.495], ["Al", -1.656, 8.132, 35.495], ["Al", 5.543, 3.888, 35.495], ["Al", 3.143, 8.132, 35.495], ["Al", 3.143, 5.24, 36.846], ["Al", 5.543, 0.996, 36.846], ["Al", -1.656, 5.24, 36.846], ["Al", 0.743, 0.996, 36.846], ["Cu", 4.343, 3.118, 37.616], ["Cu", 1.943, 7.362, 37.616], ["Cu", -0.456, 3.118, 37.616], ["Cu", -2.856, 7.362, 37.616], ["Cu", 1.943, 3.118, 37.616], ["Cu", -0.456, 7.362, 37.616], ["Cu", 6.743, 3.118, 37.616], ["Cu", 4.343, 7.362, 37.616], ["Al", 0.743, 5.24, 38.387], ["Al", 3.143, 0.996, 38.387], ["Al", 5.543, 5.24, 38.387], ["Al", 7.942, 0.996, 38.387], ["Al", 2.464, 7.161, 16.387], ["Al", 4.721, 2.797, 16.448], ["Al", -2.655, 7.25, 16.574], ["Al", 0.207, 2.816, 16.303], ["Cu", 3.6, 5.028, 15.81], ["Cu", 5.998, 0.715, 15.673], ["Cu", -1.203, 4.964, 16.196], ["Cu", 1.176, 0.734, 15.548], ["Cu", 5.972, 5.012, 15.821], ["Cu", 8.408, 0.827, 15.607], ["Cu", 1.211, 5.03, 15.747], ["Cu", 3.559, 0.741, 15.732], ["Al", 4.789, 7.095, 14.913], ["Al", 7.182, 2.937, 15.038], ["Al", -0.102, 7.077, 15.284], ["Al", 2.475, 2.914, 14.946], ["Al", 2.416, 5.758, 13.631], ["Al", 4.802, 1.519, 13.619], ["Al", -2.397, 5.715, 13.725], ["Al", 0.009, 1.599, 13.526], ["Al", 7.222, -0.002, 13.576], ["Al", 4.799, 4.276, 13.65], ["Al", -2.39, 8.444, 13.574], ["Al", -0.02, 4.317, 13.698], ["Al", 0.006, 7.128, 12.4], ["Al", 2.406, 2.886, 12.265], ["Al", 4.799, 7.139, 12.249], ["Al", 7.193, 2.903, 12.31], ["Cu", 1.192, 5.021, 11.522], ["Cu", 3.614, 0.751, 11.508], ["Cu", 6.003, 5.016, 11.513], ["Cu", 8.392, 0.78, 11.487], ["Cu", 3.598, 5.005, 11.502], ["Cu", 5.994, 0.769, 11.497], ["Cu", -1.202, 5.028, 11.538], ["Cu", 1.211, 0.768, 11.473], ["Al", -1.706, 5.236, 28.057], ["Al", 0.9, 1.098, 28.507], ["Al", 3.117, 5.256, 28.437], ["Al", 5.362, 1.023, 28.476], ["Cu", -0.404, 3.14, 29.157], ["Cu", -2.889, 7.304, 29.196], ["Cu", 4.34, 3.139, 29.26], ["Cu", 1.884, 7.356, 29.093], ["Cu", 6.732, 3.1, 29.132], ["Cu", 4.333, 7.33, 29.059], ["Cu", 1.958, 3.184, 29.207], ["Cu", -0.499, 7.294, 29.106], ["Al", 5.525, 5.238, 29.979], ["Al", 7.939, 0.976, 29.792], ["Al", 0.685, 5.246, 29.857], ["Al", 3.14, 0.988, 29.947], ["Al", -1.67, 6.577, 31.271], ["Al", 0.763, 2.359, 31.285], ["Al", 3.124, 6.653, 31.23], ["Al", 5.565, 2.343, 31.276], ["Al", -1.641, 3.877, 31.246], ["Al", -4.083, 8.118, 31.253], ["Al", 3.149, 3.918, 31.314], ["Al", 0.711, 8.086, 31.238], ["Al", 0.737, 5.238, 32.6], ["Al", 3.143, 0.992, 32.612], ["Al", 5.555, 5.242, 32.642], ["Al", 7.947, 1.001, 32.54], ["Cu", 1.947, 3.116, 33.388], ["Cu", -0.454, 7.361, 33.373], ["Cu", 6.753, 3.108, 33.367], ["Cu", 4.329, 7.371, 33.375], ["Cu", -0.451, 3.116, 33.38], ["Cu", -2.864, 7.365, 33.38], ["Cu", 4.35, 3.113, 33.4], ["Cu", 1.94, 7.368, 33.369], ["N", 0.299, 5.9, 19.333], ["Ti", 0.2, 0.285, 22.42], ["Ti", -3.133, 7.953, 20.205], ["Ti", 3.722, 3.951, 24.794], ["Ti", 4.856, 0.391, 24.437], ["Ti", 1.788, 8.31, 22.211], ["Ti", 2.106, 6.665, 19.68], ["Ti", 5.906, 2.6, 25.787], ["N", 0.143, 0.678, 20.365], ["Ti", 4.799, 3.787, 19.91], ["N", -1.569, 6.614, 20.961], ["N", 1.787, 2.939, 25.327], ["N", 0.11, 5.226, 25.129], ["Ti", -1.77, 6.084, 18.903], ["N", 4.856, 2.355, 24.047], ["N", 1.76, 7.851, 24.439], ["Ti", 5.394, 5.009, 26.885], ["N", -4.537, 8.188, 24.45], ["N", 8.342, 0.363, 26.566], ["N", 3.159, 7.63, 18.138], ["Ti", 1.278, 4.359, 26.527], ["N", 6.551, 0.215, 20.187], ["Ti", 3.007, 2.028, 18.73], ["N", 8.031, 2.193, 18.554], ["N", 3.03, 2.98, 20.587], ["Ti", -1.934, 5.733, 24.94], ["Ti", 8.238, 2.343, 26.871], ["N", 1.604, 6.416, 21.744], ["Ti", 8.143, 1.718, 20.567], ["N", 5.706, 4.746, 24.884], ["N", 4.678, 0.2, 22.309], ["Ti", 4.539, 6.196, 18.206], ["Ti", -0.216, 7.912, 20.414], ["N", -3.481, 7.404, 18.343], ["N", 6.415, 4.836, 19.394], ["N", 3.438, 5.373, 23.511], ["N", 4.854, 0.967, 26.553], ["N", 7.909, 2.636, 24.96], ["N", -3.862, 6.921, 22.005], ["Ti", 8.106, 0.683, 24.516], ["Ti", -0.117, 3.643, 24.055], ["N", 3.676, 5.481, 19.817], ["N", -1.596, 4.538, 22.891], ["N", 3.307, 0.354, 19.454], ["Ti", -0.083, 5.163, 21.418], ["N", 2.101, 1.068, 22.57], ["N", -1.556, 7.716, 24.673], ["N", -2.724, 6.384, 26.723], ["N", 6.916, 3.74, 27.233], ["Ti", 1.576, 5.911, 23.762], ["Ti", -0.04, 0.667, 18.319], ["N", 7.931, 1.327, 22.542], ["Ti", 6.69, 0.795, 18.294], ["N", -0.327, 3.379, 20.647], ["Ti", 2.921, 4.867, 21.676], ["N", 1.247, 4.101, 22.678], ["N", 5.587, 3.401, 21.647], ["Ti", 1.786, 8.157, 26.528], ["Ti", 3.153, 2.287, 26.953], ["Ti", 5.105, 6.304, 23.787], ["Ti", -2.915, 5.214, 21.44], ["Ti", -0.081, 3.77, 18.803], ["N", 1.136, 2.449, 18.085], ["N", 1.829, 0.728, 26.784], ["Ti", 4.085, 2.095, 22.241], ["Ti", -1.474, 7.966, 26.686], ["Ti", 6.8, 3.606, 17.922], ["Ti", 6.773, 2.957, 23.202], ["Ti", 1.815, 1.097, 24.665], ["Ti", -4.361, 7.878, 26.431], ["Ti", 1.321, 2.59, 21.435], ["N", 3.278, 4.703, 26.615], ["N", 5.021, 2.57, 18.341], ["Ti", -1.887, 7.745, 22.689]]}, "run_times": ["r²SCAN relaxation of a bulk crystal, in our DFT code, 2 runs (6 atoms): 15 to 16 s each on 16 vCPUs (AMD EPYC).", "r²SCAN relaxation of the bulk crystals on their common plane lattice, in our DFT code (6 atoms): 14 s on 16 vCPUs (AMD EPYC).", "melting and quenching of the film with the learned potentials PET-MAD-XS and PET-MAD (202 atoms): 1,263 s on 16 vCPUs (AMD EPYC).", "r²SCAN relaxation of the stack, in our DFT code, 3 runs (202 atoms): 850 to 2,441 s each on 32 vCPUs (AMD EPYC, Intel Xeon).", "r²SCAN single point, in our DFT code, 17 runs (138 to 202 atoms): 86 to 227 s each on one H100.", "r²SCAN relaxation of the stack, in our DFT code (202 atoms): 68 s on one H100.", "search for the weakest rigid cut with the learned potentials PET-MAD-XS and PET-MAD, 3 runs (202 atoms): 136 to 206 s each on 16 vCPUs (AMD EPYC).", "r²SCAN single point, in our DFT code, 13 runs (42 to 64 atoms): 366 to 979 s each on 16 vCPUs (AMD EPYC, Intel Xeon, Intel Xeon 6975P-C, Intel Xeon Platinum 8375C, Intel Xeon Platinum 8488C).", "r²SCAN relaxation of one of the parted halves, in our DFT code, 3 runs (48 to 64 atoms): 90 to 181 s each on 16 vCPUs (AMD EPYC, Intel Xeon 6975P-C, Intel Xeon Platinum 8259CL).", "PBEsol relaxation of a bulk crystal, in our DFT code, 2 runs (6 atoms): 12 to 13 s each on 16 vCPUs (AMD EPYC).", "PBEsol single point, in our DFT code, 3 runs (64 atoms): 212 to 475 s each on 16 vCPUs (AMD EPYC, Intel Xeon 6975P-C).", "RPBE relaxation of a bulk crystal, in our DFT code, 2 runs (6 atoms): 21 s each on 16 vCPUs (AMD EPYC).", "RPBE single point, in our DFT code, 3 runs (64 atoms): 437 to 532 s each on 16 vCPUs (Intel Xeon 6975P-C, Intel Xeon Platinum 8488C).", "r²SCAN relaxation of one of the parted halves, in our DFT code, 4 runs (138 to 154 atoms): 30 to 70 s each on one H100.", "PBEsol single point, in our DFT code, 4 runs (138 to 202 atoms): 36 to 64 s each on one H100.", "RPBE single point, in our DFT code, 4 runs (138 to 202 atoms): 42 to 59 s each on one H100.", "r²SCAN transmission in our DFT code, 3 runs (322 atoms): 123 to 293 s each on one H100.", "PBEsol transmission in our DFT code (322 atoms): 104 s on one H100.", "LAK transmission in our DFT code (322 atoms): 143 s on one H100.", "r²SCAN single point, in our DFT code (160 atoms): 3,830 s on 32 vCPUs (AMD EPYC 9755)."]}